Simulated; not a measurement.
{"reaction": "[SbF₃(OH)₃]⁻ + HF ⇌ [SbF₄(OH)₂]⁻ + H₂O", "what": "Exchange of hydroxide, oxide or water for HF, to give Sb(V) with 4 × fluoride, at a net charge of −1", "ligand": {"name": "fluoride", "as_a_neutral_molecule": "HF", "SMILES_without_its_movable_protons,_and_with_its_donors_numbered": "[F-:1]"}, "about": "An equilibrium in water at 25 °C and infinite dilution, of the sort that decides what wet etches, cleans and polishes dissolve and keep in solution. A complex here has one central atom, and is given in its lowest form found, with whatever number of bound waters that has. Ions and ligands are crossed to fill series, so many of these species would really precipitate, polymerise or react further, or form too slowly to be seen, and none of that is considered.", "series": ["Exchange of hydroxide, oxide or water for HF, to give M(V) with 4 × fluoride, at a net charge of −1", "Exchange of hydroxide, oxide or water for L, with a charge of 0, to give Sb(V) with 4 × L, at a net charge of −1", "Exchange of hydroxide, oxide or water for HF, to give Sb(V) with n × fluoride, at a net charge of −1", "Exchange of hydroxide, oxide or water for HF, to give Sb(V) with 4 × fluoride, at a net charge of q"], "method": {"solvent": "There are two models of the water, both inside a continuum. The fuller one gives each solute 12 explicit outer waters, beyond any that are bound to its centre. The other has no outer waters. The continuum has no hydrogen bonds, and hydrates small or highly charged ions too weakly, so without outer waters a reaction that neutralises charge is often too favourable by many powers of ten.", "structures": "The learned potential OrbMol-v2, with a cheap continuum and corrections from DFT, searched the number of bound waters, the donors, the protons' places, the shape and the conformation. The lowest forms were then relaxed in B3LYP-D4 by PySCF, in C-PCM water with SMD's radii, with def2-SVP on H to F, def2-TZVP on heavier atoms (less the main groups' f functions), and diffuse functions on N, chalcogens and halogens. They were ranked by their free energy in ωB97M-V, the main method, less 8 kJ/mol for each bound water, which is our estimate of its gain from outer waters. The lowest was given outer waters, as were any close second and any likely form with one or two more bound waters, which may last only among outer ones. The lowest of those was then taken, by that method and the potential's vibrations, or by DFT's own where those were in doubt. It's used in every method. The model with no outer waters uses the form from which that cluster was begun, which needn't be its own lowest. Except under its clusters, a species is described below as it is with no outer waters.", "outer_waters": "The learned potential searched about 250 arrangements of the outer waters on that form, and B3LYP-D4 relaxed the whole of the likeliest cluster in which the solute keeps its protons and ligands. Its vibrations are from one-sided differences of DFT's forces, less the potential's estimate of their anharmonic error. A solute X has the chemical potential of X(H₂O)₁₂, less that of (H₂O)₁₂ at a twelfth of the liquid's concentration. One minimum so stands for the liquid's many arrangements. Bound waters may come off as it relaxes, which leaves more than 12 outer ones, and those further ones are subtracted at water's own chemical potential. The solute's conformation isn't searched again among the waters, so it may keep an inner hydrogen bond that they would really open. A free ligand, or an ion with only water's ligands, usually has the mean of two or three independent searches. Any CCSD(T) value with outer waters is ωB97M-V's, plus what CCSD(T) changes in the reaction without them, in which each proton is for this counted as H₃O⁺ less H₂O. There is none if a species has another form among the waters.", "free_energies": "All methods share the terms for nuclear motion: a rigid rotor with B3LYP-D4's unscaled harmonic vibrations, from differences of its forces, with Grimme's free-rotor entropy for modes under about 100 cm⁻¹. Small imaginary wavenumbers, which waters' nearly free turns often give, count as real. The terms include the spin's multiplicity and the symmetry number, which for a complex and its clusters is that of its donors on the nearest ideal polyhedron, halved if it's chiral and its ligand isn't. A linear complex has the whole molecule's, if that is larger. Other forms, conformers and orbital degeneracy aren't counted. Solutes are at 1 mol/L, and water is the pure liquid.", "energies": "Final energies are single points by PySCF, in the def2-TZVPD basis with density fitting, in SMD's continuum of water at 25 °C, with SMD18's radii for Br and I and at least 2 Å for each metal. Elements past Kr have def2's scalar-relativistic core potentials, and there is no other relativity, no spin–orbit coupling and no counterpoise correction. The second continuum is C-PCM, with 1.2 times the van der Waals radii (1.32 Å for H, and at least 2.4 Å for metals) and no surface tensions. The values in a vacuum are on the same structures. There most ions with two or more negative charges don't bind their last electrons, which only the basis holds in. CCSD(T) is a composite estimate of its basis limit in a vacuum, with ωB97M-V's solvation energy added: Hartree–Fock in quadruple zeta, MP2's correlation extrapolated from triple and quadruple zeta (both by PySCF), and Psi4's DLPNO-CCSD(T) less its local MP2 in triple zeta, with its normal cut-offs, but for a tight one on pairs and looser ones on triples. The bases are jun-cc-pV(n+d)Z for H, B to F and Al to Cl, cc-pwCVnZ for the d block, and aug-cc-pwCVnZ less its highest diffuse shell for the heavier p block, with core potentials from Cu on. The d block's outer cores and the heavier p block's d shells are correlated, and other cores are frozen. On 14 small reactions of ours, the local approximation was 0.014 eV (0.6% of their mean size) from canonical CCSD(T) on average, and at most 0.04 eV (3%), and bound every complex a little too weakly.", "water": "With outer waters, a water molecule's chemical potential is the step from (H₂O)₁₂ to (H₂O)₁₃, by the means of about 16 searches of each. Without them, it's that of one molecule in the continuum, at 55.34 mol/L.", "properties": "Charges, spins and Wiberg's bond orders are of ωB97M-V's orbitals in SMD, in intrinsic atomic orbitals that are built on the free atoms' Hartree–Fock orbitals. The frontier levels are that calculation's too, where the lowest empty one is often a diffuse state, and the dipole is about the centre of mass.", "tests": "Of 464 species that were searched again with twice the starts, 13 came out over 14 kJ/mol lower with outer waters, which is 2.5 powers of ten in a constant, and 13 as much higher. The largest fall was 25 kJ/mol. Of 925 searches of outer waters on ions that had several, 1 ended over 25 kJ/mol above their middle one, or the lower of two. Such a stray is left out, but wouldn't be noticed in a complex with a ligand, which nearly always has only one. In 189 reactions with no outer waters, ωB97M-V/def2-QZVPPD was 2.9 kJ/mol from the main method on average (4.2% of their free energies' mean size). In 189 reactions with no outer waters, ωB97M-V by Psi4 was 0.9 kJ/mol from the main method on average (1.3% of their free energies' mean size).", "runs": "The runs below include those on rival forms, whose warnings needn't apply to the forms that are used."}, "results": [{"model": "with 12 outer waters", "equation": "[SbF₃(OH)₃]⁻ + HF ⇌ [SbF₄(OH)₂]⁻ + H₂O", "known_error": "We found too few measured constants of this sort to check it. As a rough guide, this is the check of our binding constants. Against 553 binding constants that were measured, or follow from measured constants, ωB97M-V's values with 12 outer waters were 2.5 powers of ten off on average (50% of their mean size), with a mean error of +1.8.", "scatter": "Independent searches of one solute's outer waters scatter by about 6 kJ/mol, which here is a standard deviation of about 1.5 in the value.", "log₁₀ K of exchange": {"ωB97M-V": 1.9, "PBE0-D3(BJ)": 1.1, "r²SCAN-D4": 0.1, "CCSD(T)": 1.7}, "agreement": "The 4 methods agree in sign, and span 1.8, or 95% of ωB97M-V's value. They share the structures and the model of the water, whose errors aren't in that spread."}, {"model": "with no outer waters", "equation": "[SbF₃(OH)₃]⁻ + HF ⇌ [SbF₄(OH)₂]⁻ + H₂O", "known_error": "We found too few measured constants of this sort to check it. As a rough guide, this is the check of our binding constants. Against 553 binding constants that were measured, or follow from measured constants, ωB97M-V's values with no outer waters were 9.3 powers of ten off on average (185% of their mean size), with a mean error of +9.3.", "log₁₀ K of exchange": {"ωB97M-V": 5.8, "PBE0-D3(BJ)": 5.7, "r²SCAN-D4": 6.4, "LC-ωPBE-D3(BJ)": 6.1, "CCSD(T)": 5.6}, "agreement": "The 5 methods agree in sign, and span 0.8, or 14% of ωB97M-V's value. They share the structures and the model of the water, whose errors aren't in that spread.", "in_another_continuum": {"ωB97M-V in C-PCM": 5.8}}], "free_energy's_parts_kJ_per_mol": {"ωB97M-V energy in a vacuum": -51.9, "ωB97M-V SMD solvation": 9.1, "B3LYP-D4 nuclear motion, with spin and symmetry": 9.5, "total with no outer waters": -33.3, "ωB97M-V change to the model with outer waters": 22.2, "total with 12 outer waters": -11.1}, "species": [{"species": "[SbF₃(OH)₃]⁻", "spin": "singlet", "coordination_number": 6, "shape": "octahedral", "opposite_each_other": ["F and OH", "F and OH", "F and OH"], "bonds_to_the_centre": [{"donor": "F", "B3LYP-D4_lengths_Å": [1.971, 1.971, 1.98], "ωB97M-V_bond_orders": [0.47, 0.47, 0.46]}, {"donor": "OH", "B3LYP-D4_lengths_Å": [1.978, 1.983, 1.984], "ωB97M-V_bond_orders": [0.62, 0.62, 0.62]}], "ωB97M-V_charges_e": {"Sb": 2.52, "F, on average": -0.65, "OH, on average": -0.52}, "most_positive_proton": {"on": "O", "ωB97M-V_charge_e": 0.407, "B3LYP-D4_bond_length_Å": 0.972}, "ωB97M-V_levels_eV": {"highest filled": -11.37, "lowest empty": 0.201}, "ωB97M-V_dipole_D": 5.93, "ωB97M-V_SMD_solvation_energy_kJ_per_mol": -271.0, "CCSD_T1_diagnostic": 0.0146, "B3LYP-D4_zero_point_energy_kJ_per_mol": 119.1, "symmetry_number": 3, "searched": {"relaxations by the learned potential": 176, "constitutions ranked by DFT": 4, "forms that DFT began to relax": 10}, "its_clusters_with_outer_waters": [{"hydrogen_bonds_given_to_the_outer_waters": 3, "hydrogen_bonds_taken_from_them": 7, "ωB97M-V_charge_on_them_e": -0.13, "B3LYP-D4_bonds_to_the_centre_Å": {"F": [1.971, 1.985, 1.992], "OH": [1.962, 1.971, 1.975]}, "ωB97M-V_chemical_potential_less_that_with_no_outer_waters_kJ_per_mol": 6.4}]}, {"species": "HF", "spin": "singlet", "most_positive_proton": {"on": "F", "ωB97M-V_charge_e": 0.511, "B3LYP-D4_bond_length_Å": 0.936}, "ωB97M-V_most_negative_donor's_charge_e": -0.51, "ωB97M-V_levels_eV": {"highest filled": -14.327, "lowest empty": 2.126}, "ωB97M-V_dipole_D": 2.17, "ωB97M-V_SMD_solvation_energy_kJ_per_mol": -17.9, "CCSD_T1_diagnostic": 0.01, "B3LYP-D4_zero_point_energy_kJ_per_mol": 23.4, "symmetry_number": 1, "searched": {"relaxations by the learned potential": 88, "constitutions ranked by DFT": 1, "forms that DFT began to relax": 1}, "its_clusters_with_outer_waters": [{"hydrogen_bonds_given_to_the_outer_waters": 1, "hydrogen_bonds_taken_from_them": 2, "ωB97M-V_charge_on_them_e": 0.17, "ωB97M-V_chemical_potential_less_that_with_no_outer_waters_kJ_per_mol": -12.1}, {"hydrogen_bonds_given_to_the_outer_waters": 1, "hydrogen_bonds_taken_from_them": 1, "ωB97M-V_charge_on_them_e": 0.16, "ωB97M-V_chemical_potential_less_that_with_no_outer_waters_kJ_per_mol": -9.1}, {"hydrogen_bonds_given_to_the_outer_waters": 1, "hydrogen_bonds_taken_from_them": 2, "ωB97M-V_charge_on_them_e": 0.17, "ωB97M-V_chemical_potential_less_that_with_no_outer_waters_kJ_per_mol": -8.6}]}, {"species": "[SbF₄(OH)₂]⁻", "spin": "singlet", "coordination_number": 6, "shape": "octahedral", "opposite_each_other": ["F and F", "F and OH", "F and OH"], "bonds_to_the_centre": [{"donor": "F", "B3LYP-D4_lengths_Å": [1.957, 1.959, 1.962, 1.965], "ωB97M-V_bond_orders": [0.49, 0.48, 0.49, 0.48]}, {"donor": "OH", "B3LYP-D4_lengths_Å": [1.97, 1.97], "ωB97M-V_bond_orders": [0.65, 0.65]}], "ωB97M-V_charges_e": {"Sb": 2.58, "F, on average": -0.64, "OH, on average": -0.5}, "most_positive_proton": {"on": "O", "ωB97M-V_charge_e": 0.413, "B3LYP-D4_bond_length_Å": 0.973}, "ωB97M-V_levels_eV": {"highest filled": -11.593, "lowest empty": 0.072}, "ωB97M-V_dipole_D": 5.42, "ωB97M-V_SMD_solvation_energy_kJ_per_mol": -249.1, "CCSD_T1_diagnostic": 0.0145, "B3LYP-D4_zero_point_energy_kJ_per_mol": 90.2, "symmetry_number": 2, "searched": {"relaxations by the learned potential": 176, "constitutions ranked by DFT": 3, "forms that DFT began to relax": 10}, "B3LYP-D4_harmonic_wavenumbers_cm⁻¹": "102 153 162 174 221 227 238 242 255 267 272 501 509 555 561 602 603 954 975 3753 3758", "B3LYP-D4_atoms_Å": "Sb 0.000 0.000 0.000; F 1.511 1.196 -0.351; F -0.423 0.055 -1.910; F -1.647 -1.035 0.279; F -1.117 1.608 0.132; O 0.435 0.086 1.920; O 1.055 -1.608 -0.423; H -0.267 -0.327 2.452; H 1.456 -1.964 0.389", "its_clusters_with_outer_waters": [{"hydrogen_bonds_given_to_the_outer_waters": 2, "hydrogen_bonds_taken_from_them": 6, "ωB97M-V_charge_on_them_e": -0.1, "B3LYP-D4_bonds_to_the_centre_Å": {"F": [1.954, 1.97, 1.97, 1.987], "OH": [1.95, 1.955]}, "ωB97M-V_chemical_potential_less_that_with_no_outer_waters_kJ_per_mol": 9.7}], "the_first_cluster's_B3LYP-D4_atoms_Å": "Sb 0.000 0.000 0.000; F 1.410 1.084 -0.848; F -0.612 -0.445 -1.802; F -1.635 -0.940 0.624; F -1.147 1.587 -0.211; O 0.428 0.657 1.785; O 1.029 -1.662 -0.030; H 0.657 -0.088 2.423; H 1.790 -1.670 0.617; O 1.914 -0.080 5.807; H 2.238 0.817 5.532; H 2.680 -0.513 6.214; O 2.673 2.219 2.233; H 3.404 1.629 1.941; H 1.856 1.713 2.018; O 1.950 -2.687 -2.390; H 1.582 -2.329 -1.544; H 1.870 -3.649 -2.313; O -0.744 3.556 -2.161; H -1.622 3.918 -2.353; H -0.905 2.873 -1.482; O -1.200 -2.646 2.886; H -0.368 -2.208 3.169; H -1.465 -2.138 2.100; O -4.232 0.032 0.172; H -4.828 -0.676 0.458; H -3.337 -0.321 0.337; O 1.135 -1.258 3.481; H 1.936 -1.547 2.988; H 1.446 -0.867 4.337; O 2.660 2.390 4.938; H 2.704 2.342 3.945; H 3.542 2.675 5.219; O 4.492 -1.721 -2.530; H 3.595 -2.140 -2.476; H 5.065 -2.285 -1.989; O 4.586 0.421 1.294; H 4.525 0.544 0.304; H 5.526 0.475 1.520; O 4.134 0.723 -1.324; H 3.166 0.826 -1.250; H 4.266 -0.153 -1.766; O 3.112 -1.803 1.680; H 3.738 -1.040 1.568; H 3.643 -2.609 1.597"}], "run_times": ["a search by a learned potential (OrbMol-v2, with a cheap continuum), with single points and forces by B3LYP-D4 in C-PCM water in PySCF, 2 runs (9 to 13 atoms): 88 to 122 s each on 8 vCPUs (AMD EPYC).", "relaxation of the likeliest forms by B3LYP-D4 in C-PCM water, in PySCF (13 atoms): 315 s on 8 vCPUs (Intel Xeon).", "a search by a learned potential (OrbMol-v2, with a cheap continuum), with single points by B3LYP-D4 in C-PCM water in PySCF, 2 runs (2 to 3 atoms): 18 to 21 s each on 8 vCPUs (AMD EPYC).", "relaxation of the likeliest forms by B3LYP-D4 in C-PCM water, in PySCF, 3 runs (2 to 9 atoms): 16 to 391 s each on 4 vCPUs (AMD EPYC).", "vibrations by B3LYP-D4 in C-PCM water, in PySCF, 4 runs (2 to 10 atoms): 5 to 205 s each on 4 vCPUs (AMD EPYC).", "def2-TZVPD single points in PySCF, in four functionals in SMD water, and in ωB97M-V also in C-PCM and a vacuum, 10 runs (2 to 10 atoms): 9 to 191 s each on 4 vCPUs (AMD EPYC, Intel Xeon).", "a search of outer waters by a learned potential (OrbMol-v2, with a cheap continuum), 5 runs (38 to 46 atoms): 374 to 795 s each on 32 vCPUs (AMD EPYC, Intel Xeon).", "relaxation with outer waters by B3LYP-D4 in C-PCM water, in PySCF, 5 runs (38 to 46 atoms): 313 to 650 s each on 16 vCPUs (AMD EPYC, Intel Xeon).", "vibrations with outer waters by B3LYP-D4 in C-PCM water, in PySCF, 7 runs (38 to 46 atoms): 856 to 1,908 s each on 32 vCPUs (AMD EPYC, Intel Xeon).", "def2-TZVPD single points in PySCF, in three functionals in SMD water, 2 runs (45 to 46 atoms): 754 to 986 s each on 16 vCPUs (AMD EPYC).", "def2-TZVPD single points in PySCF, in three functionals in SMD water, 3 runs (38 atoms): 551 to 857 s each on 8 vCPUs (AMD EPYC, Intel Xeon)."]}